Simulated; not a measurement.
{"material": "amorphous Ge₂₃Te₆₀Se₁₇", "family": "infrared chalcogenide glasses", "design": {"base": "Te", "second": "Ge", "second_percent": 23, "third": "Se", "third_percent": 17, "fourth": null, "fourth_percent": 0}, "nominal_atomic_percent": {"Ge": 23.0, "Se": 17.0, "Te": 60.0}, "method": "One cell of this glass, which learned potentials quenched from the melt and DFT then relaxed. One cell's values scatter about the glass's. The melts were cooled under a load, which was chosen to bring six trial glasses near their measured densities. So fast a quench leaves more disorder than a real glass has, and the composition may really crystallise or unmix. VASP then calculated the cells in r²SCAN+rVV10 at one k-point, without spin. A cell counts as relaxed if no force is over 0.15 eV/Å. A learned potential proposes how the ions follow a strain or a field, and directions in which it slides are pinned. That can leave one cell's modulus a fifth too high. The moduli are Voigt's averages, an upper bound. Neighbours are counted within 0.4 Å of the sum of their covalent radii but not across four-membered rings, and their means are over the atoms. The mean bond length averages each kind of bond's median. The formation energy is from the elements' crystals and molecules, whose runs had their own cutoff and k-meshes, with no correction. The electrons' responses are plain r²SCAN's. The spectrum is of independent electrons on a finer mesh, with the empty bands raised by HSE06's shift. Tauc's line is fitted where α is 100,000 to 400,000 per cm. The index is at 1550 nm, from that spectrum alone. The index leaves out the defects' absorption, below the Tauc gap or under 0.25 eV in r²SCAN. A nearly gapless cell's index can be a fifth from the others'.", "check_against_measurements": {"summary": "Against measurements on chalcogenide films and glasses, this method's mean error, and its root-mean-square error in a change, were: density 3% low and 4% (32 cases, and 1 with no value); Young's modulus 14% low and 20% (32 cases); index 7% high and 11% (18 cases); dielectric constant κ 4% high and 24% (8 cases, and 2 with no value); Tauc gap 22% low and 29% (27 cases). Over amorphous materials of all sorts, they were 1% high and 2% for 50 bond lengths, and 1% high and 13% for 53 coordination numbers. Between like materials the Tauc gap did no better than predicting no change. There were too few cases to judge dielectric constant κ. No formation energy or thermal conductivity was compared.", "properties": {"density": {"bar": "met", "least_change_taken_as_resolved": "10%"}, "Young's modulus": {"bar": "missed, with an error in a change of 20%, against a bar of 13% and 44% for predicting no change", "least_change_taken_as_resolved": "22%"}, "refractive index": {"bar": "missed, with an error in a change of 11%, against a bar of 3.5% and 22% for predicting no change", "least_change_taken_as_resolved": "13%"}, "mean bond length": {"bar": "missed, with an error in a change of 2.7% among films, against a bar of 2% and 22% for predicting no change", "least_change_taken_as_resolved": "4%"}, "mean coordination number": {"bar": "missed, with an error in a change of 13% (15% among films), against a bar of 10% and 69% for predicting no change", "least_change_taken_as_resolved": "17%"}}, "failed": {"Tauc gap, between like materials": "an error in a change of 29%, against a bar of 9% and 24% for predicting no change"}}, "atoms_in_the_cell": {"Ge": 23, "Se": 17, "Te": 60}, "density_g_per_cm3": 5.207, "youngs_modulus_gpa": 18.943, "mean_coordination": 2.56, "mean_bond_length_angstrom": 2.631, "formation_energy_ev_per_atom": 0.01, "static_dielectric_constant": 23.564, "refractive_index": 3.889, "tauc_gap_ev": 0.721, "bulk_modulus_gpa": 15.843, "shear_modulus_gpa": 7.282, "electronic_dielectric_constant": 13.444, "hse06_gap_between_levels_at_gamma_ev": 0.767, "failures": [], "structure_from_the_learned_potential": {"cubic_cell_side_angstrom": 14.966, "positions_angstrom": {"Ge": [[2.386, 11.845, 10.5], [2.309, 10.409, 13.89], [12.369, 10.848, 9.674], [10.854, 11.375, 6.176], [4.509, 10.768, 7.677], [2.03, 14.407, 12.498], [7.975, 14.503, 10.511], [14.937, 5.969, 8.395], [8.449, 5.297, 12.146], [3.996, 5.036, 10.307], [5.733, 7.491, 8.482], [1.681, 3.247, 12.871], [7.379, 8.947, 14.811], [6.536, 2.747, 9.387], [5.174, 12.294, 12.582], [13.499, 1.691, 13.619], [7.449, 12.102, 5.778], [1.843, 0.895, 1.038], [13.267, 11.926, 6.106], [7.318, 5.271, 6.127], [8.971, 11.573, 12.156], [10.142, 6.87, 1.805], [7.932, 14.489, 3.037]], "Se": [[6.856, 12.441, 3.473], [0.469, 12.78, 11.438], [3.947, 13.624, 10.74], [7.728, 12.17, 10.224], [8.501, 3.331, 10.548], [3.212, 9.92, 11.734], [4.573, 2.785, 10.776], [5.608, 12.826, 7.117], [14.685, 3.698, 14.124], [9.421, 13.292, 6.484], [5.753, 9.78, 9.397], [11.288, 12.857, 1.017], [1.791, 7.451, 8.451], [2.23, 11.345, 8.203], [6.683, 0.454, 8.769], [5.732, 6.527, 10.771], [3.123, 12.628, 14.27]], "Te": [[13.357, 2.162, 2.504], [5.814, 10.85, 0.483], [12.767, 6.958, 7.346], [9.528, 4.296, 5.103], [10.321, 1.952, 8.393], [9.8, 9.202, 0.705], [4.1, 0.786, 4.126], [3.354, 11.312, 4.251], [10.138, 7.309, 11.076], [4.214, 4.64, 3.62], [11.88, 0.991, 6.253], [11.563, 11.727, 12.028], [1.253, 1.759, 10.724], [11.041, 4.463, 12.725], [0.753, 3.871, 7.002], [14.113, 5.306, 10.788], [14.732, 10.347, 14.439], [1.678, 6.536, 0.827], [12.87, 3.62, 6.429], [2.939, 14.788, 6.447], [10.572, 14.893, 10.227], [7.852, 9.592, 5.929], [12.898, 4.603, 3.598], [13.455, 8.064, 3.341], [2.051, 6.403, 3.514], [4.226, 9.113, 5.721], [8.705, 13.33, 14.135], [11.027, 2.102, 14.275], [6.597, 0.947, 1.323], [14.788, 14.678, 14.83], [3.334, 13.963, 2.115], [14.123, 8.257, 12.724], [6.096, 6.724, 0.295], [3.496, 2.163, 14.408], [14.486, 9.357, 10.241], [1.108, 2.203, 3.144], [0.236, 0.381, 6.374], [2.119, 5.686, 11.997], [10.039, 10.239, 3.983], [12.664, 6.456, 1.102], [8.49, 5.214, 0.604], [6.748, 14.853, 12.832], [13.513, 1.263, 11.035], [7.965, 1.101, 5.089], [13.664, 12.821, 8.502], [1.034, 10.094, 3.406], [3.618, 8.811, 0.615], [14.274, 13.598, 4.395], [5.633, 3.403, 6.959], [9.963, 7.044, 4.467], [8.306, 6.664, 8.016], [11.57, 5.418, 9.494], [7.835, 9.188, 12.234], [12.484, 10.815, 2.394], [7.902, 2.971, 2.936], [10.551, 14.564, 2.725], [10.408, 9.848, 8.236], [6.217, 6.492, 4.093], [14.702, 9.69, 5.838], [3.369, 5.453, 7.718]]}}, "structure_relaxed_by_dft": {"cubic_cell_side_angstrom": 15.041, "positions_angstrom": {"Ge": [[2.399, 11.917, 10.551], [2.311, 10.453, 13.949], [12.334, 10.779, 9.682], [10.867, 11.256, 6.049], [4.577, 11.031, 7.821], [2.129, 14.52, 12.517], [8.049, 14.632, 10.721], [15.025, 5.951, 8.501], [8.5, 5.37, 12.292], [4.089, 5.125, 10.349], [5.689, 7.726, 8.572], [1.708, 3.305, 12.983], [7.316, 8.972, 14.851], [6.658, 2.811, 9.523], [5.217, 12.251, 12.625], [13.577, 1.726, 13.645], [7.392, 12.214, 5.676], [1.815, 0.903, 1.027], [13.297, 11.848, 6.071], [7.336, 5.366, 6.281], [9.054, 11.621, 12.21], [10.131, 6.903, 1.824], [8.058, 14.649, 2.925]], "Se": [[6.932, 12.606, 3.366], [0.509, 12.971, 11.41], [4.044, 13.624, 10.734], [7.936, 12.321, 10.238], [8.631, 3.512, 10.569], [3.105, 9.924, 11.75], [4.757, 2.945, 10.989], [5.694, 13.043, 7.136], [14.796, 3.69, 14.288], [9.437, 13.175, 6.456], [5.808, 10.012, 9.517], [11.414, 12.77, 0.839], [1.864, 7.405, 8.476], [2.248, 11.408, 8.224], [6.778, 0.505, 8.959], [5.635, 6.796, 10.89], [3.173, 12.662, 14.259]], "Te": [[13.293, 2.124, 2.549], [5.831, 10.902, 0.515], [12.836, 6.999, 7.558], [9.584, 4.486, 5.27], [10.429, 1.971, 8.492], [9.788, 9.15, 0.549], [4.073, 0.77, 4.133], [3.397, 11.468, 4.205], [10.09, 7.466, 11.277], [4.42, 4.48, 3.461], [11.958, 1.065, 6.308], [11.645, 11.565, 12.086], [1.296, 1.828, 10.826], [11.112, 4.65, 12.942], [0.665, 3.82, 7.123], [14.258, 5.415, 10.965], [14.781, 10.51, 14.406], [1.699, 6.494, 0.745], [12.876, 3.706, 6.498], [2.876, 14.765, 6.423], [10.636, 0.086, 10.493], [7.261, 9.589, 5.541], [12.926, 4.63, 3.604], [13.577, 8.031, 3.385], [2.057, 5.925, 3.396], [4.454, 9.338, 5.782], [8.869, 13.384, 14.194], [11.088, 2.151, 14.288], [6.562, 1.157, 1.429], [14.892, 14.732, 14.749], [3.378, 14.051, 2.069], [14.25, 8.309, 12.76], [6.042, 6.77, 0.413], [3.527, 2.212, 14.491], [14.536, 9.447, 10.268], [0.902, 1.852, 3.286], [0.189, 0.32, 6.421], [2.213, 5.72, 12.077], [10.08, 10.323, 3.685], [12.658, 6.442, 1.126], [8.452, 5.252, 0.631], [6.708, 14.777, 13.012], [13.59, 1.483, 11.045], [8.197, 1.059, 5.059], [13.602, 12.752, 8.471], [1.239, 9.897, 3.469], [3.584, 8.837, 0.641], [14.315, 13.588, 4.448], [5.797, 3.355, 7.071], [9.99, 7.259, 4.483], [8.232, 6.805, 8.18], [11.65, 5.485, 9.804], [7.778, 9.268, 12.235], [12.559, 10.591, 2.35], [7.967, 3.084, 3.075], [10.674, 14.524, 2.504], [10.454, 9.714, 8.144], [6.153, 6.505, 4.222], [14.797, 9.636, 5.851], [3.444, 5.419, 7.777]]}}, "run_times": ["melt and quench on a learned NEP in LAMMPS, and an anneal on PET-MAD-S 1.6, 6 runs (100 atoms): 1,023 to 1,561 s each on 4 vCPUs (AMD EPYC).", "r²SCAN+rVV10 relaxation in VASP, 6 runs (100 atoms): 924 to 3,063 s each on 16 vCPUs (AMD EPYC, Intel Xeon).", "r²SCAN response to a field in VASP, 2 runs (100 atoms): 3,524 to 11,043 s each on 16 vCPUs (AMD EPYC).", "r²SCAN+rVV10 force constants in VASP, 2 runs (100 atoms): 782 to 824 s each on 16 vCPUs (AMD EPYC).", "r²SCAN+rVV10 elastic constants in VASP, 6 runs (100 atoms): 967 to 1,757 s each on 16 vCPUs (AMD EPYC, Intel Xeon).", "HSE06 levels in VASP, 4 runs (100 atoms): 238 to 324 s each on 16 vCPUs (AMD EPYC).", "r²SCAN optical spectrum in VASP, 4 runs (100 atoms): 603 to 1,152 s each on 16 vCPUs (AMD EPYC).", "r²SCAN response to a field in VASP, with no result, 2 runs: 134 to 8,214 s each on 16 vCPUs (AMD EPYC)."]}